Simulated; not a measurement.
{"formula": "BaSr3Ti4O12", "space_group": "P4/mmm", "property": "barrier to an ion's migration", "of": {"ion": "Ba", "charge": 2, "mechanism": "vacancy", "path": "the easiest"}, "method": {"name": "r²SCAN in a supercell, on paths from nudged elastic bands in the learned potential PET-MAD", "program": "The DFT code, with UPET 0.3.1 and ASE 3.30 for the paths", "known_error": "For doubly charged ions in crystals without moments we have compared only four barriers with measurements, which plain r²SCAN missed by 0.1 to 0.3 eV, three of them too low; the highest of those barriers is about 2.7 eV."}, "notes": ["The barrier is the least energy, above the lowest form of one isolated vacancy, at which the hops that were found join into an endless path. The energy to make the vacancy, its binding to other defects, and zero-point motion are left out.", "The supercell has 80 atoms and repeats every 7.9 Å, with the crystal's lattice held. The vacancy is made by removing Ba²⁺, against a uniform background charge, so no polaron goes with it.", "The potential's own figures and the size corrections come from structures that the learned potential PET-MAD relaxed and DFT didn't. The potential was trained on r²SCAN, and has no notion of charge.", "Each energy has its own size correction, for the strain between the defect and its periodic copies, which the potential finds in a cell of 320 atoms. By a sum over point charges, the charge's interaction with its copies makes the barrier too high by about 3.4 eV divided by the static permittivity, which wasn't calculated.", "The search follows a limited number of forms and hops, and can miss a lower path.", "Fixed settings of the search for hops, unless a run says otherwise: BFGS relaxes the defect's forms to 0.015 eV/Å or for 150 steps, whichever comes first. Each hop is first relaxed halfway along, in up to 5 of the roomiest ways past the atoms in between. Only hops that may bear on a barrier, and a few more, get a band, by one of those ways. Another way gets one only if its middle lies below that band's top, so a lower way can be missed. A band starts with 5 to 9 images between its ends, and has springs of 1 eV/Å² and the improved tangent. FIRE moves it to 0.3 eV/Å or for 25 steps, and then, with its top image climbing and looser limits for the others, to 0.04 eV/Å or for 80 steps. A band that passes a resting place is split there. A top image that hasn't settled is then moved on its own, by BFGS. A hop is given up if its ends relax to other places, if over 0.12 eV/Å is left on its top image, or if an atom jumps over 2.2 Å between images. In a larger cell BFGS relaxes each form and saddle to 0.01 eV/Å or for 110 steps, with a saddle kept from moving along its unstable mode, or along its band if none is found. It counts as lost there if its fastest atom's distance to one of its 4 nearest neighbours changes by over 0.3 Å. Any band still running 120 minutes into the search is stopped, and so is any relaxation at 180 minutes.", "Fixed settings of the denser bands in PET-MAD: up to 12 hops that still have no saddle, and may decide the easiest path or the barrier that was asked for, get such bands from two starts, and keep the lower. Those have 7 to 35 images between their ends, whatever number the run has set, and springs of 5 eV/Å². FIRE moves them whole for up to 250 steps, and only then do their top images climb, by BFGS. They are given up 220 minutes into the search, and in this potential the search's other two limits on time are 180 minutes longer than usual.", "Fixed settings of DFT's correction of a hop: it takes up to 10 quasi-Newton steps, which start from the potential's force constants and move no atom over 0.2 Å. They end once the next is predicted to change the energy by under 0.02 eV, or 0.06 after the last that is allowed, and that change is added. A saddle whose first forces reach 0.15 eV/Å (rms) is also tested by a step off it, if any step is left.", "The remaining notes are on the crystal's structure and ground state.", "The gap in r²SCAN is typically 20 to 30% too narrow, by our tests."], "caution": "Some of these results are doubtful; see the notes after them.", "values": {"barrier_eV": 4.75, "path_crosses_the_crystal": "in the ab plane", "hops_calculated_in_DFT": [{"between": "two Ba sites", "length_Å": 3.93, "direction": "along a", "saddle_above_the_lowest_form_eV": 4.75}], "neighbours_of_the_moving_ion": {"at_the_limiting_saddle": "4 O at 2.34 to 2.53 Å and 4 Ti at 2.93 to 3.17 Å", "nearest_other_atom_there": "O at 3.19 Å", "nearest_O_there_had_they_not_moved": "1.77 to 2.33 Å", "nearest_O_when_it_is_on_its_lattice_site": "12 at 2.78 to 2.84 Å"}, "size_correction_in_the_barrier_eV": 0.01, "by_the_learned_potential_alone": {"barrier_eV": 4.84, "energies_along_the_limiting_hop_without_size_correction_eV": [0.0, 0.37, 1.93, 3.86, 4.83, 3.87, 2.0, 0.47, 0.0], "limiting_hop_bows_by_Å": 0.2}}, "structure": {"cell": {"a": 3.929, "c": 15.716}, "sites": [["Ba", "1a", 0, 0, 0], ["Sr", "1b", 0, 0, 0.5], ["Sr", "2g", 0, 0, 0.2524], ["Ti", "2h", 0.5, 0.5, 0.1288], ["Ti", "2h", 0.5, 0.5, 0.3762], ["O", "1c", 0.5, 0.5, 0], ["O", "1d", 0.5, 0.5, 0.5], ["O", "2h", 0.5, 0.5, 0.2522], ["O", "4i", 0, 0.5, 0.1305], ["O", "4i", 0, 0.5, 0.3762]], "relaxed_in": "r²SCAN", "starting_structure": "a calculated one from the Materials Project"}, "ground_state": {"method": "r²SCAN", "program": "dft", "energy_above_hull_meV_per_atom": 4, "magnetic_order": "none"}, "notes_on_the_results": {"notes": ["In PET-MAD the perfect supercell is slightly unstable: relaxed from small random shifts, its atoms end up to 0.11 Å from their sites, and its energy falls by 1.2 meV per atom, or 0.09 eV in all. The hops are those of the distorted supercell, with one of each kind standing for the rest.", "On the potential's vacancy and saddle, r²SCAN found forces of 0.10 eV/Å (rms). Relaxing them in r²SCAN moved atoms by up to 0.06 Å. That took 1 step for the vacancy and 1 step for the saddle.", "No barrier is given for all three directions, since Ba's sites don't join up in all three directions by hops of up to 5.4 Å, the longest that the search follows.", "The potential's own barrier is rough, as any over 3 eV is, since a potential learns few cells that are so squeezed.", "In the supercell the potential has 4.83 eV for the saddle that limits its own easiest path, and on the same structures, with no atom moved, a second potential, PET-OMat, has 4.82 eV."]}, "run_times": {"this_property": ["The learned potential PET-MAD, relaxations and nudged elastic bands for a vacancy's hops, then single points of the smaller cell in PET-OMat (79 atoms, at least 1 path, minima and saddles relaxed again with 319 atoms): 8.2 min on 16 vCPUs (AMD EPYC).", "The learned potential PET-MAD, finite-difference Hessian to precondition DFT's steps, 2 runs (79 atoms): 65 to 66 s each on 4 vCPUs (Intel Xeon).", "r²SCAN single point, 4 runs (79 atoms, 1 k-point, charged cell): 20 to 25 s each on 4 vCPUs (AMD EPYC), summing to 93 s.", "Together these used 2.4 vCPU-hours."]}}